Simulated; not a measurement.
{"formula": "PrY3V4O16", "space_group": "C222", "property": "relaxed structure and formation energy", "method": {"name": "r²SCAN", "program": "our DFT code", "known_error": "On compounds of trivalent lanthanides with 4f in the core in our tests, it missed measured volumes by 1.5% and five formation enthalpies by 0.1 eV per atom on average. Its competing phases and elements may have used any of our builds. Put on one zero, their energies agreed within 0.13 meV per atom in nine of ten, but about one magnetic run in fifty ended in another state."}, "notes": ["A learned potential took the relaxation's first steps, and DFT finished it. No distortion of lower symmetry was looked for, except any that an order of spins or orbitals brings, so the crystal may be unstable against one.", "The hull is built from a list of measured and predicted phases of these elements, in the same method. Most of those were relaxed by a learned potential and then loosely by DFT, which in a few left the potential's cell as it was.", "A label such as Y1 counts that element's sites, in the structure's order.", "Our list of phases has no other structure of this formula, so none was compared.", "Pr is calculated as trivalent, with its 4f electrons held in the core, so their moment and levels are left out. Its PAW file is pslibrary's, regenerated with an added f projector that was set by agreement with VASP.", "Holding 4f in the core leaves false steps in formation energy from one lanthanide to the next. In our tests against measurement, and relative to La₂O₃, the sesquioxides in plain r²SCAN are bound too weakly by 0.4 eV for each Pr, 0.25 for Nd and 0.1 for Sm, and too strongly by up to 0.1 for Tb to Er and 0.2 for Tm. Gd's and Lu's, with 4f in the valence, are 0.15 and 0.2 too weak on that scale. The steps are smaller in alloys. The energy above the hull mostly cancels these steps. A frozen 4f shell overstates the lanthanides' contraction. In our r²SCAN tests against measured cells, insulators' volumes were typically 2% too large with Pr or Nd and 1 to 2% too small with Dy to Tm, against 0.5% too large with Y, La or Lu. Pr's filled 4f level can really lie above the anions' bands, and narrow the gap greatly. Pr₂O₃'s measured optical gap is 3.9 eV (quoted by Boust et al., arXiv:2110.00400), while in our test HSE06 gave 5.3 with Pr's 4f shell frozen.", "The gap in r²SCAN is usually too narrow, unless a real 4f level lies inside it."], "caution": "Some of these results are doubtful; see the notes after them.", "structure": {"cell": {"a": 6.334, "b": 10.165, "c": 10.206}, "sites": [["Pr", "2a", 0, 0, 0], ["Y", "2c", 0.5, 0, 0.5], ["Y", "4k", 0.25, 0.25, 0.2541], ["V", "2b", 0, 0.5, 0], ["V", "2d", 0, 0, 0.5], ["V", "4k", 0.25, 0.25, 0.7419], ["O", "8l", 0.075, 0.1614, 0.8328], ["O", "8l", 0.0764, 0.3425, 0.6528], ["O", "8l", 0.1671, 0.4066, 0.0929], ["O", "8l", 0.1723, 0.0914, 0.4087]], "relaxed_in": "r²SCAN", "before_relaxation": {"source": "a guess, made by putting other elements into another crystal's structure, and relaxing or resizing it with learned potentials", "space_group": "C222", "cell": {"a": 6.36, "b": 10.207, "c": 10.214}, "sites": [["Pr", "2a", 0, 0, 0], ["Y", "2c", 0.5, 0, 0.5], ["Y", "4k", 0.25, 0.25, 0.2536], ["V", "2b", 0, 0.5, 0], ["V", "2d", 0, 0, 0.5], ["V", "4k", 0.25, 0.25, 0.7425], ["O", "8l", 0.0721, 0.1619, 0.8343], ["O", "8l", 0.0753, 0.3437, 0.6529], ["O", "8l", 0.1701, 0.4067, 0.0934], ["O", "8l", 0.1742, 0.092, 0.4081]]}}, "values": {"formation_energy_eV_per_atom": -3.273, "energy_above_hull_meV_per_atom": 6, "band_gap_eV": 3.34, "density_g_per_cm3": 4.38, "volume_Å3_per_atom": 13.69, "magnetic_order_without_4f_moments": "none", "dimensions_of_bonding": 3, "is_polar": false, "nearest_neighbours_Å": {"V–O": 1.7, "Y–O": 2.29, "Pr–O": 2.41}, "neighbours": {"Pr": "8 O (4 at 2.41 and 4 at 2.50 Å)", "Y1 and Y2": "8 O at 2.29 to 2.46 Å", "V1, V2 and V3": "4 O at 1.70 to 1.71 Å [VO₄ tetrahedron, angles 99 to 116°]", "O1 and O3": "1 V at 1.70 to 1.71 Å, 1 Pr at 2.41 to 2.50 Å and 1 Y at 2.35 to 2.42 Å", "O2 and O4": "1 V at 1.71 Å and 2 Y at 2.29 to 2.46 Å"}, "shortest_distances_of_other_pairs_Å": {"Pr–V": 3.17, "Y–V": 3.17, "V–V": 3.88, "Y–Y": 3.91, "Pr–Y": 3.96}, "lowest_mixture_of_other_formulas": [{"formula": "YVO4", "space_group": "I4_1/amd", "share_of_atoms": 0.75, "formation_energy_eV_per_atom": -3.294, "structure_is_from": "the Materials Project"}, {"formula": "PrVO4", "space_group": "I4_1/amd", "share_of_atoms": 0.25, "formation_energy_eV_per_atom": -3.234, "structure_is_from": "the Materials Project"}], "energy_above_that_mixture_meV_per_atom": 6}, "notes_on_the_results": {"notes": ["Through its 8 O, Pr shares edges with 4 Y and 2 V, and corners with 4 V. Through its 8 O, Y1 shares edges with 4 Y and 2 V, and corners with 4 V. Through its 8 O, Y2 shares edges with 2 Pr, 2 Y and 2 V, and corners with 4 V. Through its 4 O, V1 shares edges with 2 Pr, and corners with 4 Y. Through its 4 O, V2 shares edges with 2 Y, and corners with 4 Y. Through its 4 O, V3 shares edges with 2 Y, and corners with 2 Pr and 2 Y.", "The formation energy is relative to double hcp Pr, hcp Y (ferromagnetic in r²SCAN, unlike the real metal; the moments lower that metal by about 40 meV per Y atom), bcc V and O₂ molecules.", "The relaxed crystal is itself among the listed phases, one built by analogy with a form of GdY₃V₄O₁₆.", "No moments survive from a start with parallel spins.", "Whether the band gap is direct is left open, since the calculated cell is nearly 2 copies of a smaller one, whose bands it folds together."]}, "run_times": {"relaxation_and_ground_state": ["The learned potential PET-OMat, first guess at the structure, which DFT may not use (24 atoms): 11 s on 4 vCPUs (AMD EPYC).", "Our DFT code, r²SCAN single point, 2 runs (24 atoms): 48 s (32 k-points, spin-polarised) and 62 s (120 k-points) on 4 vCPUs (Intel Xeon).", "Our DFT code, r²SCAN relaxation (24 atoms, 32 k-points, 5 steps): 12 s on 16 vCPUs (Intel Xeon).", "Our DFT code, r²SCAN single point with band energies (24 atoms, 32 k-points, bands at 56 k-points): 13 s on 16 vCPUs (AMD EPYC).", "Our DFT code, r²SCAN single point with band energies (24 atoms, 32 k-points, bands at 4 k-points): 28 s on 4 vCPUs (Intel Xeon).", "Together these used 17 vCPU-minutes."]}}